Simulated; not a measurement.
{"formula": "Au4SnP10", "space_group": "R3m", "property": "Raman spectrum", "method": {"name": "harmonic modes at Γ, from force constants by perturbation theory in r²SCAN", "program": "The DFT code, with our own scripts for the modes and their symmetries", "known_error": "In our tests on 8 metals, half of 23 measured Raman lines were met within 2.1%, but three were 13 to 15% off."}, "notes": ["Only a few kinds of bond are examined in naming a mode's motion, so it may also stretch others.", "The lines' areas aren't calculated.", "The k-points can move a metal's low modes far: in our tests a denser mesh raised one by half in one metal, and made a large imaginary one real in another.", "The values leave out spin–orbit coupling."], "caution": "Some of these results are doubtful; see the notes after them.", "values": {"lines_allowed_by_symmetry": 24, "strongest_line_cm-1": null, "strongest_line_percent_of_area": null, "strongest_line_efficiency_1e-9_per_cm_per_sr": null, "total_efficiency_1e-9_per_cm_per_sr": null, "lines": [{"frequency_cm-1": 26, "symmetry": "A1", "kinetic_energy_and_motion": "Au 90%"}, {"frequency_cm-1": 49, "symmetry": "E", "kinetic_energy_and_motion": "Au 90%"}, {"frequency_cm-1": 67, "symmetry": "E", "kinetic_energy_and_motion": "Au 82%"}, {"frequency_cm-1": 71, "symmetry": "A1", "kinetic_energy_and_motion": "Au 91%"}, {"frequency_cm-1": 73, "symmetry": "E", "kinetic_energy_and_motion": "Au 91%"}, {"frequency_cm-1": 89, "symmetry": "E", "kinetic_energy_and_motion": "Sn 55%, Au 32%"}, {"frequency_cm-1": 125, "symmetry": "E", "kinetic_energy_and_motion": "P 95%"}, {"frequency_cm-1": 126, "symmetry": "A1", "kinetic_energy_and_motion": "Sn 75%, Au 18%"}, {"frequency_cm-1": 155, "symmetry": "A1", "kinetic_energy_and_motion": "P 69%, Au 30%"}, {"frequency_cm-1": 160, "symmetry": "E", "kinetic_energy_and_motion": "P 66%, Au 22%"}, {"frequency_cm-1": 206, "symmetry": "E", "kinetic_energy_and_motion": "P 88%"}, {"frequency_cm-1": 275, "symmetry": "E", "kinetic_energy_and_motion": "P 95%"}, {"frequency_cm-1": 281, "symmetry": "A1", "kinetic_energy_and_motion": "P 95%"}, {"frequency_cm-1": 284, "symmetry": "E", "kinetic_energy_and_motion": "P 97%"}, {"frequency_cm-1": 344, "symmetry": "A1", "kinetic_energy_and_motion": "P 96%"}, {"frequency_cm-1": 347, "symmetry": "E", "kinetic_energy_and_motion": "P 99%"}, {"frequency_cm-1": 397, "symmetry": "A1", "kinetic_energy_and_motion": "P 99%"}, {"frequency_cm-1": 411, "symmetry": "E", "kinetic_energy_and_motion": "P 100%; stretches P–P"}, {"frequency_cm-1": 428, "symmetry": "A1", "kinetic_energy_and_motion": "P 100%"}, {"frequency_cm-1": 429, "symmetry": "A1", "kinetic_energy_and_motion": "P 100%; stretches P–P"}, {"frequency_cm-1": 459, "symmetry": "E", "kinetic_energy_and_motion": "P 100%; stretches P–P"}, {"frequency_cm-1": 463, "symmetry": "E", "kinetic_energy_and_motion": "P 100%; stretches P–P"}, {"frequency_cm-1": 474, "symmetry": "A1", "kinetic_energy_and_motion": "P 100%; stretches P–P"}, {"frequency_cm-1": 483, "symmetry": "E", "kinetic_energy_and_motion": "P 100%; stretches P–P"}], "optical_modes_by_where_symmetry_allows_them": {"Raman and infrared": "10A1 + 14E", "neither Raman nor infrared": "4A2"}}, "structure": {"cell": {"a": 7.433, "c": 18.408}, "sites": [["Au", "3a", 0, 0, 0], ["Au", "9b", 0.143, 0.857, 0.4637], ["Sn", "3a", 0, 0, 0.58], ["P", "3a", 0, 0, 0.1301], ["P", "9b", 0.1575, 0.8425, 0.3315], ["P", "9b", 0.1734, 0.8266, 0.8351], ["P", "9b", 0.1739, 0.8261, 0.9541]], "relaxed_in": "r²SCAN", "starting_structure": "a calculated one, made by putting other elements into a structure from the Materials Project or the Crystallography Open Database and relaxing it with the learned potential PET-OMat"}, "ground_state": {"method": "r²SCAN", "program": "dft", "energy_above_hull_meV_per_atom": 1, "magnetic_order": "none"}, "notes_on_the_results": {"notes": ["In r²SCAN the crystal has no gap, so any laser would be in resonance.", "A separate calculation of its harmonic spectrum, by frozen waves, found no imaginary mode at its own wavevectors."]}, "run_times": {"this_property": ["r²SCAN DFPT Γ-point phonons with their ground state (15 atoms, 7×7×7 k-mesh): 22 min on 16 vCPUs (AMD EPYC)."]}}